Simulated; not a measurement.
{"formula": "NaPSe4", "space_group": "Ama2", "property": "effective masses", "method": {"name": "r²SCAN+rVV10 without spin–orbit coupling or phonons, as the bare bands' conductivity masses, averaged over each edge's carriers at 300 K", "program": "The DFT code and BoltzTraP2 26.3.1", "known_error": "In our tests against HSE06 with spin–orbit coupling, r²SCAN's mean masses were 8% off for the electrons of 12 semiconductors and 13% off for the holes of nine, which were mostly too light."}, "notes": ["The layers lie in the ac plane.", "A carrier's mass is the harmonic mean over directions.", "The distance to the next band is the least at one k-point, among the states within 0.1 eV of the edge.", "Coordinates of k are in the reciprocal axes of the conventional cell."], "caution": "The crystal's structure or ground state is in some doubt; see the notes after the results.", "structure": {"cell": {"a": 8.491, "b": 11.039, "c": 6.908}, "sites": [["Na", "4a", 0, 0, 0], ["P", "4b", 0.25, 0.0715, 0.4682], ["Se", "4b", 0.25, 0.0959, 0.7784], ["Se", "4b", 0.25, 0.3697, 0.8811], ["Se", "8c", 0.0591, 0.1722, 0.3173]], "relaxed_in": "r²SCAN+rVV10", "starting_structure": "a calculated one from the Alexandria database"}, "values": {"electron_mass_mₑ": 0.15, "electron_masses_by_direction_mₑ": {"along a": 0.051, "along c": 6.2, "along b": 7.2}, "electron_mass_within_layers_mₑ": 0.1, "electron_density_of_states_mass_mₑ": 3.4, "effective_density_of_conduction_states_at_300_K_per_cm3": 1.5e+20, "conduction_bottom_at": "near k = (0.48, 0.96, 0.02)", "distance_to_the_next_conduction_band_eV": 0.0, "hole_mass_mₑ": 0.29, "hole_masses_by_direction_mₑ": {"along a": 0.11, "along b": 1.4, "along c": 3.1}, "hole_mass_within_layers_mₑ": 0.21, "hole_density_of_states_mass_mₑ": 1.6, "effective_density_of_valence_states_at_300_K_per_cm3": 5.1e+19, "valence_top_at": "near k = (0.47, 0.02, 0)", "distance_to_the_next_valence_band_eV": 0.0}, "ground_state": {"method": "r²SCAN+rVV10", "program": "dft", "energy_above_hull_meV_per_atom": 105, "magnetic_order": "none"}, "notes_on_the_results": {"notes": ["The interpolation failed our checks on a uniform k-mesh of 160 points, so these masses are from one of 480, with any finer points near the band edges.", "The remaining notes are on the crystal's structure and ground state.", "At its size, the gap in r²SCAN+rVV10 is typically 20 to 40% too narrow, by our tests, and can be under half the real one."]}, "run_times": {"this_property": ["r²SCAN+rVV10 single point with band energies, 12 runs (12 atoms, 72 k-points): from 14 s (bands at 37 k-points) to 1.7 min (bands at 320 k-points) on 16 vCPUs, summing to 10 min.", "r²SCAN+rVV10 single point with band energies, 2 runs (12 atoms, 72 k-points, bands at 2 k-points): 18 s each on 4 vCPUs (Intel Xeon).", "BoltzTraP2, band interpolation and Boltzmann transport (12 atoms, 5 bands, 669 irreducible k-points): 14 s on 4 vCPUs (AMD EPYC).", "BoltzTraP2, band interpolation and Boltzmann transport (12 atoms, 5 bands, 1,951 irreducible k-points): 86 s on 32 vCPUs (Intel Xeon).", "Together these used 3.6 vCPU-hours."]}}